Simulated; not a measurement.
{"series": "A molecule breaks one of a surface atom's bonds (the etchant: HF; the proton's relay: none; the surface: Si(100)-(2×1), with one H on each dimer atom; the site: 1; the bond: to *Si (a back bond); the atom's bonds to the solid: 3)", "what_changes": "the atom's end groups", "about": "These values are gathered from the members' own records, and the series may have further members that aren't given here. A pair of members is compared in the methods that have both. The methods disagree on it if two put it in opposite orders, each by more than any stated margin, and it's otherwise too close to tell if one is within that margin. Signs are counted likewise. A percentage is null where the mean size is within the margin. Agreement between methods doesn't show that they're right.", "quantities": [{"quantity": "the barrier from the lowest earlier minimum on the surface to the saddle, in eV", "methods_and_checks": ["Plane-wave PAW DFT on slabs in the DFT code, with no zero-point terms. A learned potential proposed the structures, r²SCAN+rVV10 converged them, and any other method is a single point on those. Where 17 saddles from the same search were set against experiments, mostly for small molecules on silicon and metals, r²SCAN+rVV10's energy from the gas was off by 0.38 eV on average (70% of their mean size), and too low in 16. Against seven measured activation energies of eliminations from silanes, halodisilanes and germanes in the gas, r²SCAN+rVV10 with zero-point terms was off by 0.18 eV on average (8%), and missed our mark on the changes between like reactions (0.28 eV off, or about 100% of their mean size). On those molecules ωB97M-V (7%) and CCSD(T) (5%) met our marks. The highest step of one atom's removal didn't predict the measured activation energies of eight whole etches of Si and SiO₂, and missed our mark. Three of those, all by halogens or their atoms, had a stage for which no path to a stable product was found, and the other five were off by 0.8 eV on average (about 80%). RPBE has no dispersion term, so can put a state that dispersion binds, as it does a large adsorbed molecule, far too high. The methods' agreement is therefore also counted without it. A value “on a cluster” is a hybrid's on the slab, corrected to the named method on a cluster that is cut from it, and so isn't independent of that hybrid's."], "members": [{"member": "F", "note": "Its own record lists a doubt.", "r²SCAN+rVV10": 1.56, "CCSD(T) on a cluster": 1.91, "HSE06-D3(BJ)": 1.72, "rev-vdW-DF2": 1.51, "RPBE": 1.59, "ωB97M-V": 1.79}, {"member": "H", "note": "Its own record lists a doubt.", "r²SCAN+rVV10": 1.64, "CCSD(T) on a cluster": 1.98, "HSE06-D3(BJ)": 1.83, "rev-vdW-DF2": 1.53, "RPBE": 1.71, "ωB97M-V": 1.85}], "agreement": {"margin": 0.03, "all methods but CCSD(T) on a cluster and RPBE": {"on_each_member's_sign": {"agree": 2, "disagree": 0}, "on_each_pair's_order": {"agree": 0, "disagree": 0, "too_close_to_tell": 1}}, "all methods": {"on_each_member's_sign": {"agree": 2, "disagree": 0}, "on_each_pair's_order": {"agree": 0, "disagree": 0, "too_close_to_tell": 1}}, "HSE06-D3(BJ) against r²SCAN+rVV10": {"on_each_member's_sign": {"agree": 2, "disagree": 0}, "on_each_pair's_order": {"agree": 1, "disagree": 0}, "mean_difference": 0.175, "mean_absolute_difference_as_percent_of_the_mean_size": 10.9, "mean_absolute_difference_in_changes_between_members_as_percent_of_their_mean_size": 37.5}, "rev-vdW-DF2 against r²SCAN+rVV10": {"on_each_member's_sign": {"agree": 2, "disagree": 0}, "on_each_pair's_order": {"agree": 0, "disagree": 0, "too_close_to_tell": 1}, "mean_difference": -0.08, "mean_absolute_difference_as_percent_of_the_mean_size": 5.0, "mean_absolute_difference_in_changes_between_members_as_percent_of_their_mean_size": 75.0}, "ωB97M-V against r²SCAN+rVV10": {"on_each_member's_sign": {"agree": 2, "disagree": 0}, "on_each_pair's_order": {"agree": 1, "disagree": 0}, "mean_difference": 0.22, "mean_absolute_difference_as_percent_of_the_mean_size": 13.8, "mean_absolute_difference_in_changes_between_members_as_percent_of_their_mean_size": 25.0}, "CCSD(T) on a cluster against r²SCAN+rVV10": {"on_each_member's_sign": {"agree": 2, "disagree": 0}, "on_each_pair's_order": {"agree": 1, "disagree": 0}, "mean_difference": 0.345, "mean_absolute_difference_as_percent_of_the_mean_size": 21.6, "mean_absolute_difference_in_changes_between_members_as_percent_of_their_mean_size": 12.5}, "RPBE against r²SCAN+rVV10": {"on_each_member's_sign": {"agree": 2, "disagree": 0}, "on_each_pair's_order": {"agree": 1, "disagree": 0}, "mean_difference": 0.05, "mean_absolute_difference_as_percent_of_the_mean_size": 3.1, "mean_absolute_difference_in_changes_between_members_as_percent_of_their_mean_size": 50.0}}}, {"quantity": "the largest rise on the whole way from the reactants to the products, any desorption included, in eV", "methods_and_checks": ["Plane-wave PAW DFT on slabs in the DFT code, with no zero-point terms. A learned potential proposed the structures, r²SCAN+rVV10 converged them, and any other method is a single point on those. Where 17 saddles from the same search were set against experiments, mostly for small molecules on silicon and metals, r²SCAN+rVV10's energy from the gas was off by 0.38 eV on average (70% of their mean size), and too low in 16. Against seven measured activation energies of eliminations from silanes, halodisilanes and germanes in the gas, r²SCAN+rVV10 with zero-point terms was off by 0.18 eV on average (8%), and missed our mark on the changes between like reactions (0.28 eV off, or about 100% of their mean size). On those molecules ωB97M-V (7%) and CCSD(T) (5%) met our marks. The highest step of one atom's removal didn't predict the measured activation energies of eight whole etches of Si and SiO₂, and missed our mark. Three of those, all by halogens or their atoms, had a stage for which no path to a stable product was found, and the other five were off by 0.8 eV on average (about 80%). RPBE has no dispersion term, so can put a state that dispersion binds, as it does a large adsorbed molecule, far too high. The methods' agreement is therefore also counted without it. A value “on a cluster” is a hybrid's on the slab, corrected to the named method on a cluster that is cut from it, and so isn't independent of that hybrid's."], "members": [{"member": "F", "note": "Its own record lists a doubt.", "r²SCAN+rVV10": 1.56, "CCSD(T) on a cluster": 1.91, "HSE06-D3(BJ)": 1.72, "rev-vdW-DF2": 1.51, "RPBE": 1.59, "ωB97M-V": 1.79}, {"member": "H", "note": "Its own record lists a doubt.", "r²SCAN+rVV10": 1.64, "CCSD(T) on a cluster": 1.98, "HSE06-D3(BJ)": 1.83, "rev-vdW-DF2": 1.53, "RPBE": 1.75, "ωB97M-V": 1.85}], "agreement": {"margin": 0.03, "all methods but CCSD(T) on a cluster and RPBE": {"on_each_member's_sign": {"agree": 2, "disagree": 0}, "on_each_pair's_order": {"agree": 0, "disagree": 0, "too_close_to_tell": 1}}, "all methods": {"on_each_member's_sign": {"agree": 2, "disagree": 0}, "on_each_pair's_order": {"agree": 0, "disagree": 0, "too_close_to_tell": 1}}, "HSE06-D3(BJ) against r²SCAN+rVV10": {"on_each_member's_sign": {"agree": 2, "disagree": 0}, "on_each_pair's_order": {"agree": 1, "disagree": 0}, "mean_difference": 0.175, "mean_absolute_difference_as_percent_of_the_mean_size": 10.9, "mean_absolute_difference_in_changes_between_members_as_percent_of_their_mean_size": 37.5}, "rev-vdW-DF2 against r²SCAN+rVV10": {"on_each_member's_sign": {"agree": 2, "disagree": 0}, "on_each_pair's_order": {"agree": 0, "disagree": 0, "too_close_to_tell": 1}, "mean_difference": -0.08, "mean_absolute_difference_as_percent_of_the_mean_size": 5.0, "mean_absolute_difference_in_changes_between_members_as_percent_of_their_mean_size": 75.0}, "ωB97M-V against r²SCAN+rVV10": {"on_each_member's_sign": {"agree": 2, "disagree": 0}, "on_each_pair's_order": {"agree": 1, "disagree": 0}, "mean_difference": 0.22, "mean_absolute_difference_as_percent_of_the_mean_size": 13.8, "mean_absolute_difference_in_changes_between_members_as_percent_of_their_mean_size": 25.0}, "CCSD(T) on a cluster against r²SCAN+rVV10": {"on_each_member's_sign": {"agree": 2, "disagree": 0}, "on_each_pair's_order": {"agree": 1, "disagree": 0}, "mean_difference": 0.345, "mean_absolute_difference_as_percent_of_the_mean_size": 21.6, "mean_absolute_difference_in_changes_between_members_as_percent_of_their_mean_size": 12.5}, "RPBE against r²SCAN+rVV10": {"on_each_member's_sign": {"agree": 2, "disagree": 0}, "on_each_pair's_order": {"agree": 1, "disagree": 0}, "mean_difference": 0.07, "mean_absolute_difference_as_percent_of_the_mean_size": 4.4, "mean_absolute_difference_in_changes_between_members_as_percent_of_their_mean_size": 100.0}}}, {"quantity": "the saddle's energy from the gas, in eV", "methods_and_checks": ["Plane-wave PAW DFT on slabs in the DFT code, with no zero-point terms. A learned potential proposed the structures, r²SCAN+rVV10 converged them, and any other method is a single point on those. Where 17 saddles from the same search were set against experiments, mostly for small molecules on silicon and metals, r²SCAN+rVV10's energy from the gas was off by 0.38 eV on average (70% of their mean size), and too low in 16. Against seven measured activation energies of eliminations from silanes, halodisilanes and germanes in the gas, r²SCAN+rVV10 with zero-point terms was off by 0.18 eV on average (8%), and missed our mark on the changes between like reactions (0.28 eV off, or about 100% of their mean size). On those molecules ωB97M-V (7%) and CCSD(T) (5%) met our marks. The highest step of one atom's removal didn't predict the measured activation energies of eight whole etches of Si and SiO₂, and missed our mark. Three of those, all by halogens or their atoms, had a stage for which no path to a stable product was found, and the other five were off by 0.8 eV on average (about 80%). RPBE has no dispersion term, so can put a state that dispersion binds, as it does a large adsorbed molecule, far too high. The methods' agreement is therefore also counted without it. A value “on a cluster” is a hybrid's on the slab, corrected to the named method on a cluster that is cut from it, and so isn't independent of that hybrid's."], "members": [{"member": "F", "note": "Its own record lists a doubt.", "r²SCAN+rVV10": 1.17, "CCSD(T) on a cluster": 1.57, "HSE06-D3(BJ)": 1.39, "rev-vdW-DF2": 1.17, "RPBE": 1.53, "ωB97M-V": 1.41}, {"member": "H", "note": "Its own record lists a doubt.", "r²SCAN+rVV10": 1.41, "CCSD(T) on a cluster": 1.81, "HSE06-D3(BJ)": 1.65, "rev-vdW-DF2": 1.34, "RPBE": 1.75, "ωB97M-V": 1.64}], "agreement": {"margin": 0.03, "all methods but CCSD(T) on a cluster and RPBE": {"on_each_member's_sign": {"agree": 2, "disagree": 0}, "on_each_pair's_order": {"agree": 1, "disagree": 0}}, "all methods": {"on_each_member's_sign": {"agree": 2, "disagree": 0}, "on_each_pair's_order": {"agree": 1, "disagree": 0}}, "HSE06-D3(BJ) against r²SCAN+rVV10": {"on_each_member's_sign": {"agree": 2, "disagree": 0}, "on_each_pair's_order": {"agree": 1, "disagree": 0}, "mean_difference": 0.23, "mean_absolute_difference_as_percent_of_the_mean_size": 17.8, "mean_absolute_difference_in_changes_between_members_as_percent_of_their_mean_size": 8.3}, "rev-vdW-DF2 against r²SCAN+rVV10": {"on_each_member's_sign": {"agree": 2, "disagree": 0}, "on_each_pair's_order": {"agree": 1, "disagree": 0}, "mean_difference": -0.035, "mean_absolute_difference_as_percent_of_the_mean_size": 2.7, "mean_absolute_difference_in_changes_between_members_as_percent_of_their_mean_size": 29.2}, "ωB97M-V against r²SCAN+rVV10": {"on_each_member's_sign": {"agree": 2, "disagree": 0}, "on_each_pair's_order": {"agree": 1, "disagree": 0}, "mean_difference": 0.235, "mean_absolute_difference_as_percent_of_the_mean_size": 18.2, "mean_absolute_difference_in_changes_between_members_as_percent_of_their_mean_size": 4.2}, "CCSD(T) on a cluster against r²SCAN+rVV10": {"on_each_member's_sign": {"agree": 2, "disagree": 0}, "on_each_pair's_order": {"agree": 1, "disagree": 0}, "mean_difference": 0.4, "mean_absolute_difference_as_percent_of_the_mean_size": 31.0, "mean_absolute_difference_in_changes_between_members_as_percent_of_their_mean_size": 0.0}, "RPBE against r²SCAN+rVV10": {"on_each_member's_sign": {"agree": 2, "disagree": 0}, "on_each_pair's_order": {"agree": 1, "disagree": 0}, "mean_difference": 0.35, "mean_absolute_difference_as_percent_of_the_mean_size": 27.1, "mean_absolute_difference_in_changes_between_members_as_percent_of_their_mean_size": 8.3}}}, {"quantity": "the adsorption energy, in eV", "methods_and_checks": ["Plane-wave PAW DFT on slabs in the DFT code, with no zero-point terms. A learned potential proposed the structures, r²SCAN+rVV10 converged them, and any other method is a single point on those. Where 17 saddles from the same search were set against experiments, mostly for small molecules on silicon and metals, r²SCAN+rVV10's energy from the gas was off by 0.38 eV on average (70% of their mean size), and too low in 16. Against seven measured activation energies of eliminations from silanes, halodisilanes and germanes in the gas, r²SCAN+rVV10 with zero-point terms was off by 0.18 eV on average (8%), and missed our mark on the changes between like reactions (0.28 eV off, or about 100% of their mean size). On those molecules ωB97M-V (7%) and CCSD(T) (5%) met our marks. The highest step of one atom's removal didn't predict the measured activation energies of eight whole etches of Si and SiO₂, and missed our mark. Three of those, all by halogens or their atoms, had a stage for which no path to a stable product was found, and the other five were off by 0.8 eV on average (about 80%). RPBE has no dispersion term, so can put a state that dispersion binds, as it does a large adsorbed molecule, far too high. The methods' agreement is therefore also counted without it. A value “on a cluster” is a hybrid's on the slab, corrected to the named method on a cluster that is cut from it, and so isn't independent of that hybrid's."], "members": [{"member": "F", "note": "Its own record lists a doubt.", "r²SCAN+rVV10": -0.39, "CCSD(T) on a cluster": -0.34, "HSE06-D3(BJ)": -0.33, "rev-vdW-DF2": -0.34, "RPBE": -0.07, "ωB97M-V": -0.38}, {"member": "H", "note": "Its own record lists a doubt.", "r²SCAN+rVV10": -0.23, "CCSD(T) on a cluster": -0.17, "HSE06-D3(BJ)": -0.19, "rev-vdW-DF2": -0.19, "RPBE": 0.04, "ωB97M-V": -0.21}], "agreement": {"margin": 0.03, "all methods but CCSD(T) on a cluster and RPBE": {"on_each_member's_sign": {"agree": 2, "disagree": 0}, "on_each_pair's_order": {"agree": 1, "disagree": 0}}, "all methods": {"on_each_member's_sign": {"agree": 1, "disagree": 1}, "on_each_pair's_order": {"agree": 1, "disagree": 0}}, "HSE06-D3(BJ) against r²SCAN+rVV10": {"on_each_member's_sign": {"agree": 2, "disagree": 0}, "on_each_pair's_order": {"agree": 1, "disagree": 0}, "mean_difference": 0.05, "mean_absolute_difference_as_percent_of_the_mean_size": 16.1, "mean_absolute_difference_in_changes_between_members_as_percent_of_their_mean_size": 12.5}, "rev-vdW-DF2 against r²SCAN+rVV10": {"on_each_member's_sign": {"agree": 2, "disagree": 0}, "on_each_pair's_order": {"agree": 1, "disagree": 0}, "mean_difference": 0.045, "mean_absolute_difference_as_percent_of_the_mean_size": 14.5, "mean_absolute_difference_in_changes_between_members_as_percent_of_their_mean_size": 6.2}, "ωB97M-V against r²SCAN+rVV10": {"on_each_member's_sign": {"agree": 2, "disagree": 0}, "on_each_pair's_order": {"agree": 1, "disagree": 0}, "mean_difference": 0.015, "mean_absolute_difference_as_percent_of_the_mean_size": 4.8, "mean_absolute_difference_in_changes_between_members_as_percent_of_their_mean_size": 6.3}, "CCSD(T) on a cluster against r²SCAN+rVV10": {"on_each_member's_sign": {"agree": 2, "disagree": 0}, "on_each_pair's_order": {"agree": 1, "disagree": 0}, "mean_difference": 0.055, "mean_absolute_difference_as_percent_of_the_mean_size": 17.7, "mean_absolute_difference_in_changes_between_members_as_percent_of_their_mean_size": 6.3}, "RPBE against r²SCAN+rVV10": {"on_each_member's_sign": {"agree": 1, "disagree": 1}, "on_each_pair's_order": {"agree": 1, "disagree": 0}, "mean_difference": 0.295, "mean_absolute_difference_as_percent_of_the_mean_size": 95.2, "mean_absolute_difference_in_changes_between_members_as_percent_of_their_mean_size": 31.2}}}, {"quantity": "the reaction energy, in eV", "methods_and_checks": ["Plane-wave PAW DFT on slabs in the DFT code, with no zero-point terms. A learned potential proposed the structures, r²SCAN+rVV10 converged them, and any other method is a single point on those. Where 17 saddles from the same search were set against experiments, mostly for small molecules on silicon and metals, r²SCAN+rVV10's energy from the gas was off by 0.38 eV on average (70% of their mean size), and too low in 16. Against seven measured activation energies of eliminations from silanes, halodisilanes and germanes in the gas, r²SCAN+rVV10 with zero-point terms was off by 0.18 eV on average (8%), and missed our mark on the changes between like reactions (0.28 eV off, or about 100% of their mean size). On those molecules ωB97M-V (7%) and CCSD(T) (5%) met our marks. The highest step of one atom's removal didn't predict the measured activation energies of eight whole etches of Si and SiO₂, and missed our mark. Three of those, all by halogens or their atoms, had a stage for which no path to a stable product was found, and the other five were off by 0.8 eV on average (about 80%). RPBE has no dispersion term, so can put a state that dispersion binds, as it does a large adsorbed molecule, far too high. The methods' agreement is therefore also counted without it. A value “on a cluster” is a hybrid's on the slab, corrected to the named method on a cluster that is cut from it, and so isn't independent of that hybrid's."], "members": [{"member": "F", "note": "Its own record lists a doubt.", "r²SCAN+rVV10": -0.87, "CCSD(T) on a cluster": -0.79, "HSE06-D3(BJ)": -0.64, "rev-vdW-DF2": -0.74, "RPBE": -0.33, "ωB97M-V": -0.89}, {"member": "H", "note": "Its own record lists a doubt. It's to the lowest product found. The path's own is -0.51 eV in r²SCAN+rVV10. ", "r²SCAN+rVV10": -0.63, "CCSD(T) on a cluster": -0.53, "HSE06-D3(BJ)": -0.43, "rev-vdW-DF2": -0.55, "RPBE": -0.17, "ωB97M-V": -0.65}], "agreement": {"margin": 0.03, "all methods but CCSD(T) on a cluster and RPBE": {"on_each_member's_sign": {"agree": 2, "disagree": 0}, "on_each_pair's_order": {"agree": 1, "disagree": 0}}, "all methods": {"on_each_member's_sign": {"agree": 2, "disagree": 0}, "on_each_pair's_order": {"agree": 1, "disagree": 0}}, "HSE06-D3(BJ) against r²SCAN+rVV10": {"on_each_member's_sign": {"agree": 2, "disagree": 0}, "on_each_pair's_order": {"agree": 1, "disagree": 0}, "mean_difference": 0.215, "mean_absolute_difference_as_percent_of_the_mean_size": 28.7, "mean_absolute_difference_in_changes_between_members_as_percent_of_their_mean_size": 12.5}, "rev-vdW-DF2 against r²SCAN+rVV10": {"on_each_member's_sign": {"agree": 2, "disagree": 0}, "on_each_pair's_order": {"agree": 1, "disagree": 0}, "mean_difference": 0.105, "mean_absolute_difference_as_percent_of_the_mean_size": 14.0, "mean_absolute_difference_in_changes_between_members_as_percent_of_their_mean_size": 20.8}, "ωB97M-V against r²SCAN+rVV10": {"on_each_member's_sign": {"agree": 2, "disagree": 0}, "on_each_pair's_order": {"agree": 1, "disagree": 0}, "mean_difference": -0.02, "mean_absolute_difference_as_percent_of_the_mean_size": 2.7, "mean_absolute_difference_in_changes_between_members_as_percent_of_their_mean_size": 0.0}, "CCSD(T) on a cluster against r²SCAN+rVV10": {"on_each_member's_sign": {"agree": 2, "disagree": 0}, "on_each_pair's_order": {"agree": 1, "disagree": 0}, "mean_difference": 0.09, "mean_absolute_difference_as_percent_of_the_mean_size": 12.0, "mean_absolute_difference_in_changes_between_members_as_percent_of_their_mean_size": 8.3}, "RPBE against r²SCAN+rVV10": {"on_each_member's_sign": {"agree": 2, "disagree": 0}, "on_each_pair's_order": {"agree": 1, "disagree": 0}, "mean_difference": 0.5, "mean_absolute_difference_as_percent_of_the_mean_size": 66.7, "mean_absolute_difference_in_changes_between_members_as_percent_of_their_mean_size": 33.3}}}]}